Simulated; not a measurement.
{"formula": "EuHg", "space_group": "Pm-3m", "property": "surface energy and work function", "of": {"face": "(1 1 1)", "terminations": ["Hg, with Eu at 1.11 Å beneath it as cut", "Eu, with Hg at 1.11 Å beneath it as cut"]}, "method": {"name": "r²SCAN on a slab", "program": "dft", "known_error": "In our r²SCAN tests on four faces of Fe and Ni, work functions were 0.25 to 1.0 eV too low, and Fe's mean surface energy matched measurement; other magnets' are untested."}, "notes": ["The slab was started in the crystal's magnetic order, and no other was tried at the face.", "The surface stress is rough: in our test on one face of a metal, it went from 0.8 to 1.9 N/m with the mesh and the thickness.", "The moments are sizes, for each element's outermost atoms, however deep those lie. Each is within a sphere whose radius is about 0.4 of its atom's shortest bond, so a change in that bond at the face changes the value by that alone.", "The slab's two sides differ, so its energy and stress are their means, and any pair of numbers is in the order of the terminations.", "The slab is bare and stoichiometric. A learned potential (PET-OMat) chose its cut and starting positions, from which r²SCAN relaxed it, with its middle held. A reconstruction may have been missed, and no other thickness was tried.", "The values leave out spin–orbit coupling.", "The remaining notes are on the crystal's structure and ground state.", "r²SCAN puts Eu's filled 4f levels too high, which narrows the gap of a compound of divalent Eu or closes it, and its volume can be 5% too small.", "r²SCAN can choose the wrong magnetic order in a metal."], "caution": "The crystal's structure or ground state is in some doubt; see the notes after the results.", "structure": {"cell": {"a": 3.859}, "sites": [["Eu", "1a", 0, 0, 0], ["Hg", "1b", 0.5, 0.5, 0.5]], "relaxed_in": "r²SCAN", "starting_structure": "a measured one from the Crystallography Open Database", "slab": {"atoms": 20, "thickness_A": 11.1, "surface_cell": {"a": 5.49, "b": 9.4, "gamma": 90.0}}}, "values": {"mean_surface_energy_J_per_m2": 0.76, "work_function_eV": [3.21, 2.41], "mean_tensile_surface_stress_averaged_over_directions_N_per_m": 0.5, "outer_atoms_move_out_from_slab_middle_A": [{"Hg": -0.26}, {"Eu": -0.05}], "moment_within_spheres_of_topmost_atoms_μB": [{"Eu": 6.95}, {"Eu": 7.01}], "their_moment_within_spheres_in_the_crystal_μB": [{"Eu": 6.94}, {"Eu": 6.94}]}, "ground_state": {"method": "r²SCAN", "program": "dft", "energy_above_hull_meV_per_atom": 0, "magnetic_order": "antiferromagnetic"}, "notes_on_the_results": {"notes": ["The cut breaks 23.3 Eu–Hg (3.34 Å) and 11.6 Eu–Eu (3.81 to 3.88 Å) bonds per nm², for the two new faces together.", "Another cut of this face gives 0.75 J/m².", "The remaining notes are on the crystal's structure and ground state.", "In its magnetic order, a distortion strains the crystal by up to 1.2%, which is averaged out in the structure that is given.", "Spin–orbit coupling takes the ground state's density of states at the Fermi level from 0.69 to 0.82 per eV per atom."]}, "run_times": {"this_property": ["The learned potential PET-OMat, first guess at the structure, which DFT may not use (4 atoms): 7 s on 4 vCPUs (AMD EPYC).", "The learned potential PET-OMat, screening and relaxations of candidate slabs, 3 runs (at most 96 atoms): from 29 s (1 face) to 61 s (8 faces) on 16 vCPUs (AMD EPYC), summing to 2.0 min.", "r²SCAN relaxation in a fixed cell, 5 runs (spin-polarised, cell with vacuum): from 23 s (12 atoms, 49 k-points, 3 steps) to 4.7 min (24 atoms, 28 k-points, 4 steps) on 16 vCPUs (Intel Xeon), summing to 11 min.", "r²SCAN single point, 6 runs (spin-polarised): from 23 s (8 atoms, 850 k-points) to 5.0 min (24 atoms, 50 k-points, cell with vacuum) on 16 vCPUs (Intel Xeon), summing to 13 min.", "r²SCAN single point, 3 runs (4 atoms, spin-polarised): from 37 s (1,700 k-points) to 2.5 min (1,800 k-points) on 4 vCPUs (Intel Xeon), summing to 4.8 min.", "Together these used 7.1 vCPU-hours.", "These runs were for 5 cuts of its faces together."]}}